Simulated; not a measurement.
{"property": "formation energy and charge levels of a defect in a 2D semiconductor or insulator", "host": "monolayer MoS₂ (2H)", "formula": "MoS2", "defect": "La on a site of Mo", "symbol": "La_Mo", "series": ["Atoms on a site of Mo, in monolayer MoS₂, with what is put in changing", "Monolayers with La on the site of a cation, with the host changing"], "method": "Plane-wave PAW DFT in our DFT code, on a free-standing monolayer that repeats only in its plane, with no symmetry and no vibrations. r²SCAN+rVV10 made 70 rough relaxations in a cell of 48 sites at one k-point, from different sites, remade bonds, random moves and net spins, and from the lowest neutral shapes among 120 relaxations in the learned potential PET-MAD and in another. r²SCAN+rVV10 relaxed the lowest few at each charge in the main cell of 108 sites at Γ, and HSE06, which has no dispersion here, relaxed the lowest few of those, and each charge's shape at the next. r²SCAN+rVV10 also tried HSE06's lowest. rev-vdW-DF2 relaxed only r²SCAN+rVV10's lowest, or failing that HSE06's. Each of these three functionals has its own lattice, which is held. Forces were brought under 0.025 eV/Å. The charges from −2 to +2 were tried. The screened hybrid is a single point on HSE06's structure. It is r²SCAN with a share of exact exchange that follows the sheet's calculated screening, from 6% at short range to 100% at long range. Spin–orbit coupling is only in the values that name it, which are single points with any moment along the normal. Each listed charge's lowest state in the main cell was tested by our DFT code's search for lower electronic states. A charged cell is corrected to a lone defect by our own form of the dielectric-slab correction (after Komsa and others, Phys. Rev. X 4, 031044), with r²SCAN+rVV10's static polarisabilities and the far atoms' potentials. The large cell has 243 sites.", "lab_check_and_known_error": "This kind missed its lab check for levels, sites and ionisation energies, and passed it for the type of doping. The levels were measured by tunnelling in Mo and W dichalcogenides on substrates, while these sheets are free, and are themselves uncertain by 0.1 to 0.35 eV. With spin–orbit shifts added, HSE06's one-electron levels missed 21 measured depths by 0.30 eV on average (14% of the gap, against a mark of 10%), mostly by being shallower, and ordered 87% of clearly different pairs rightly. Its charge transition levels missed 12 by 0.29 eV (15%), the screened hybrid's by 0.27 (14%), and both ordered only 55% rightly. HSE06 had the measured type of doping in 24 of 26 cases, and the site, shape or spin in 10 of 14, some of them measured on thicker crystals, and two hosts' ionisation energies missed by 3% on average. Before doubtful measurements were set aside those were 25 of 29, 10 of 15 and, for three hosts, 6%. No formation energy was checked against a measurement. In r²SCAN+rVV10, and mostly in Mo and W dichalcogenides, a cell about twice as large moved formation energies and levels by 0.02 eV on average (under 1% of the mean energy or gap), though a shallow carrier's can move by 0.2. In that functional VASP repeated 49 formation energies to 0.02 eV on average (0.7% of their mean size), and 99 levels to under 0.01 eV (0.3% of the gap). In 59 cases from across this kind, a search with three times the starts found an HSE06 state that was over 0.1 eV lower (4% of a typical gap) at 10 of 195 charges, by up to 0.85 eV, though at none in a Mo or W dichalcogenide.", "definitions": "A defect counts as named while its guests stay near their sites and no other atom leaves its own by most of a bond. Other defects of the same atoms, such as swaps, weren't searched in full. Charge transition levels are thermodynamic, between the lowest shapes and spins found at each charge, and include the weakly screened energy of charging a sheet in vacuum. Of the band gaps, only the screened hybrid's and G₀W₀'s have that energy too, so a level just beyond another method's edge (a negative depth) can be inside a free sheet's gap. The screened hybrid's depths can be a few tenths of an eV too large, as its gap is mostly wider than G₀W₀'s and lacks spin–orbit coupling. A substrate or a dielectric would narrow the gap, and make donors and acceptors shallower. A carrier spreads over the cell if its mean weight on the outer half of the atoms is over 60% of that on all. A charge that is only such a carrier isn't counted, and a method that doesn't hold a charge has no value for its levels. A defect that is positive at mid-gap acts as a donor, and one that is negative as an acceptor, while a neutral one may still be a deep trap. There two charges are given where a level lies within 0.1 eV, and a neutral defect's spread carrier counts as given up. The screening length is 2π times the in-plane polarisability. One-electron levels are Kohn–Sham eigenvalues above that method's valence band, aligned by the far atoms with no charge correction. They're among the ten bands on either side of the last filled one, less those that spread over the cell. Without spin or spin–orbit coupling each holds two electrons. HSE06's solid reservoirs have r²SCAN+rVV10's cells, which are scaled to its own minimum unless they hold layers, chains or molecules. In a limit that is rich in one of the host's elements, the monolayer sets the other's, and no further compound is considered. A method in which the monolayer is unstable against its elements has no such limits. Heights count from the bent sheet, and nearest atoms are in Å from the defect's middle, with z along the normal. Moments are Hirshfeld's. A small v is a vacancy.", "notes": ["La_Mo(+1) has another spin within 0.05 eV in HSE06, so its spin is undecided.", "La_Mo(0) has another spin within 0.05 eV in HSE06, so its spin is undecided.", "La_Mo(0) has opposed moments in HSE06, which favours them, so it may be a broken-symmetry stand-in for the true spin state. Its largest moment is 0.4 μB there, and 0.3 in r²SCAN+rVV10.", "La_Mo(-1) has opposed moments in HSE06, which favours them, so it may be a broken-symmetry stand-in for the true spin state. Its largest moment is 0.4 μB there, and 0.2 in r²SCAN+rVV10.", "In HSE06 the level to the charge +2 lies well inside the valence band, and isn't listed.", "The charge -3 wasn't tried, and may be stable too.", "In HSE06 the charge +1 is stable over less than 0.15 eV, which is within the method's error."], "host_values": {"lattice_constants_Å": {"HSE06": [3.15], "r²SCAN+rVV10": [3.172], "rev-vdW-DF2": [3.17]}, "bonds_in_HSE06_Å": {"Mo–S": [2.39]}, "band_gap_eV": {"HSE06": 2.22, "screened hybrid": 2.75, "r²SCAN+rVV10": 1.77, "rev-vdW-DF2": 1.73, "r²SCAN+rVV10 with spin–orbit coupling": 1.73, "G₀W₀ from r²SCAN, on HSE06's structure": 2.49}, "valence_band_from_the_vacuum_eV": {"HSE06": -6.38, "screened hybrid": -6.66, "r²SCAN+rVV10": -6.16, "rev-vdW-DF2": -6.16, "r²SCAN+rVV10 with spin–orbit coupling": -6.12}, "static_screening_length_in_r²SCAN+rVV10_Å": 42.2, "formation_energy_eV_per_formula_unit": {"HSE06": -2.92, "r²SCAN+rVV10": -2.78, "rev-vdW-DF2": -2.68}}, "formation_energy_when_neutral_eV": {"from double-hcp La and bcc Mo": {"HSE06": 2.87, "r²SCAN+rVV10": 2.39, "rev-vdW-DF2": 2.56, "r²SCAN+rVV10 in the large cell": 2.26}, "on the two limits": "They are lower bounds, since a guest's own compounds with the host's elements may form first, which can raise them by several eV.", "Mo-rich, with La from double-hcp La": {"HSE06": 2.87, "r²SCAN+rVV10": 2.39, "rev-vdW-DF2": 2.56}}, "charge_with_the_Fermi_level_at_mid_gap": {"HSE06": "0 or -1", "screened hybrid": "0 or -1", "r²SCAN+rVV10": "0 or -1", "rev-vdW-DF2": "-1"}, "charges_stable_within_the_gap": {"HSE06": [1, 0, -1, -2], "screened hybrid": [1, 0, -1, -2]}, "charge_transition_levels": [{"transition": "(+1/0)", "from_the_vacuum_eV": {"HSE06": -6.31, "screened hybrid": -6.29, "r²SCAN+rVV10": -6.24, "rev-vdW-DF2": -6.23, "r²SCAN+rVV10 with spin–orbit coupling": -6.24, "r²SCAN+rVV10 in the large cell": -6.24}, "above_the_valence_band_eV": {"HSE06": 0.06, "screened hybrid": 0.37, "r²SCAN+rVV10": -0.08, "rev-vdW-DF2": -0.07, "r²SCAN+rVV10 with spin–orbit coupling": -0.12, "r²SCAN+rVV10 in the large cell": -0.08}, "below_the_conduction_band_eV": {"HSE06": 2.16, "screened hybrid": 2.38, "r²SCAN+rVV10": 1.85, "rev-vdW-DF2": 1.8, "r²SCAN+rVV10 with spin–orbit coupling": 1.85, "r²SCAN+rVV10 in the large cell": 1.85}}, {"transition": "(0/-1)", "from_the_vacuum_eV": {"HSE06": -5.27, "screened hybrid": -5.26, "r²SCAN+rVV10": -5.32, "rev-vdW-DF2": -5.44, "r²SCAN+rVV10 with spin–orbit coupling": -5.32, "r²SCAN+rVV10 in the large cell": -5.36}, "above_the_valence_band_eV": {"HSE06": 1.11, "screened hybrid": 1.4, "r²SCAN+rVV10": 0.84, "rev-vdW-DF2": 0.72, "r²SCAN+rVV10 with spin–orbit coupling": 0.81, "r²SCAN+rVV10 in the large cell": 0.8}, "below_the_conduction_band_eV": {"HSE06": 1.12, "screened hybrid": 1.36, "r²SCAN+rVV10": 0.93, "rev-vdW-DF2": 1.01, "r²SCAN+rVV10 with spin–orbit coupling": 0.92, "r²SCAN+rVV10 in the large cell": 0.97}}, {"transition": "(-1/-2)", "from_the_vacuum_eV": {"HSE06": -4.36, "screened hybrid": -4.37, "r²SCAN+rVV10": -4.35, "rev-vdW-DF2": -4.37, "r²SCAN+rVV10 with spin–orbit coupling": -4.35, "r²SCAN+rVV10 in the large cell": -4.33}, "above_the_valence_band_eV": {"HSE06": 2.02, "screened hybrid": 2.29, "r²SCAN+rVV10": 1.81, "rev-vdW-DF2": 1.79, "r²SCAN+rVV10 with spin–orbit coupling": 1.78, "r²SCAN+rVV10 in the large cell": 1.83}, "below_the_conduction_band_eV": {"HSE06": 0.21, "screened hybrid": 0.46, "r²SCAN+rVV10": -0.04, "rev-vdW-DF2": -0.06, "r²SCAN+rVV10 with spin–orbit coupling": -0.05, "r²SCAN+rVV10 in the large cell": -0.06}}], "agreement_of_the_methods": "HSE06, r²SCAN+rVV10 and rev-vdW-DF2 agree on the sign of the formation energy from the elements, and span 0.48 eV, or 17% of the largest. HSE06, screened hybrid, r²SCAN+rVV10 and rev-vdW-DF2 agree on its charge at mid-gap, though a level lies close to there. From the vacuum, the 4 functionals' (+1/0) levels span 0.08 eV, or 4% of HSE06's gap. From the vacuum, the 4 functionals' (0/-1) levels span 0.18 eV, or 8% of HSE06's gap. From the vacuum, the 4 functionals' (-1/-2) levels span 0.02 eV, or 1% of HSE06's gap.", "states": [{"charge": 1, "method": "HSE06", "net_spin_μB": 2, "structure": "One La lies 0.68 Å along the normal from a site of Mo, with 6 S at 2.65 (×3) and 2.85 (×3) Å and 6 Mo at 3.40 Å. The sheet bends by 0.2 Å across the cell.", "largest_moments_μB": ["Mo 0.28", "Mo 0.28", "Mo 0.26", "Mo 0.26", "Mo 0.25", "Mo 0.25", "La 0.12"], "Bader_charges_e": ["La +1.69"], "one_electron_levels_in_the_gap_eV": {"HSE06": ["0.10 (×2): up, filled, 68% on Mo, 30% on S", "0.66: up, empty, 48% on Mo, 46% on S, 6% on La", "1.58: up, empty, 71% on Mo, 27% on S", "0.85 (×2): down, empty, 65% on Mo, 30% on S, 5% on La", "1.22: down, empty, 54% on Mo, 39% on S, 7% on La", "2.18: down, empty, 77% on Mo, 22% on S"], "r²SCAN+rVV10 with spin–orbit coupling": ["0.08: filled", "0.36 (×2): empty", "0.42: empty", "0.71: empty", "1.18: empty", "1.58: empty"]}, "charge_correction_eV": 0.76, "nearest_atoms": ["La 0.00 0.00 0.85", "S 0.00 1.95 -1.23", "S 1.69 -0.97 -1.23", "S -1.69 -0.97 -1.23", "S 2.10 -1.21 1.92", "S 0.00 2.43 1.92", "S -2.10 -1.21 1.92", "Mo -1.60 2.93 0.19", "Mo 1.60 2.92 0.20", "Mo -3.33 -0.08 0.20", "Mo -1.73 -2.84 0.20", "Mo 1.73 -2.84 0.19", "Mo 3.33 -0.07 0.19"], "next_states_found": [{"higher_by_eV": {"HSE06": 0.01}, "net_spin_μB": 0, "structure": "One La lies 0.70 Å along the normal from a site of Mo, with 7 S at 2.64, 2.66 (×2), 2.86 (×3) and 3.69 Å and 6 Mo at 3.40 (×4) and 3.41 (×2) Å. The sheet bends by 0.2 Å across the cell. Its moments are opposed (a broken-symmetry state), so this isn't a true gap between multiplets."}, {"higher_by_eV": {"HSE06": 0.17}, "net_spin_μB": 0, "structure": "One La lies 0.76 Å along the normal and 0.12 Å sideways from a site of Mo, with 7 S at 2.64 (×3), 2.88 (×3) and 3.49 Å and 6 Mo at 3.35 (×2) and 3.44 (×4) Å. The sheet bends by 0.2 Å across the cell."}]}, {"charge": 0, "method": "HSE06", "net_spin_μB": 1, "structure": "One La lies 0.39 Å along the normal from a site of Mo, with 6 S at 2.68 (×3) and 2.78 (×3) Å and 6 Mo at 3.34 (×4) and 3.36 (×2) Å.", "largest_moments_μB": ["Mo 0.38", "Mo 0.38", "Mo 0.35", "Mo 0.35", "Mo -0.35", "Mo -0.35", "La 0.08"], "Bader_charges_e": ["La +1.66"], "one_electron_levels_in_the_gap_eV": {"HSE06": ["0.18: up, filled, 59% on Mo, 36% on S, 5% on La", "1.13: up, empty, 57% on Mo, 36% on S, 7% on La", "1.82: up, empty, 69% on Mo, 29% on S", "0.13: down, filled, 65% on Mo, 32% on S", "1.02: down, empty, 66% on Mo, 29% on S, 6% on La", "1.29: down, empty, 55% on Mo, 38% on S, 8% on La", "2.08: down, empty, 70% on Mo, 29% on S"], "r²SCAN+rVV10 with spin–orbit coupling": ["0.04: filled", "0.11: filled", "0.16: filled", "0.54: empty", "0.66: empty", "0.78: empty", "1.38: empty", "1.59: empty"]}, "nearest_atoms": ["La 0.00 0.00 0.53", "S 1.74 -1.03 -1.38", "S -1.74 -1.03 -1.38", "S 0.00 2.01 -1.39", "S 0.00 2.33 1.84", "S 2.01 -1.20 1.84", "S -2.01 -1.20 1.84", "Mo 3.31 -0.10 0.13", "Mo -3.31 -0.10 0.13", "Mo 1.71 -2.86 0.13", "Mo -1.71 -2.86 0.13", "Mo -1.60 2.90 0.12", "Mo 1.60 2.90 0.12"], "next_states_found": [{"higher_by_eV": {"HSE06": 0.05}, "net_spin_μB": 3, "structure": "One La lies 0.39 Å along the normal from a site of Mo, with 6 S at 2.68 (×3) and 2.78 (×3) Å and 6 Mo at 3.35 Å."}]}, {"charge": -1, "method": "HSE06", "net_spin_μB": 0, "structure": "One La lies on a site of Mo, with 6 S at 2.72 (×5) and 2.73 Å and 6 Mo at 3.31 Å.", "largest_moments_μB": ["Mo 0.38", "Mo -0.38", "Mo 0.25", "Mo -0.24", "Mo -0.13", "Mo 0.13"], "Bader_charges_e": ["La +1.63"], "one_electron_levels_in_the_gap_eV": {"HSE06": ["0.19: up, filled, 67% on Mo, 30% on S", "0.46: up, filled, 64% on Mo, 30% on S, 6% on La", "1.21: up, empty, 54% on Mo, 38% on S, 8% on La", "2.11: up, empty, 69% on Mo, 29% on S", "0.19: down, filled, 67% on Mo, 30% on S", "0.46: down, filled, 64% on Mo, 30% on S, 6% on La", "1.21: down, empty, 54% on Mo, 38% on S, 8% on La", "2.11: down, empty, 69% on Mo, 29% on S"], "r²SCAN+rVV10 with spin–orbit coupling": ["0.22 (×2): filled", "0.36 (×2): filled", "0.73 (×2): empty", "1.68 (×2): empty"]}, "charge_correction_eV": 0.76, "nearest_atoms": ["La 0.00 0.00 -0.05", "S 1.87 -1.08 1.60", "S 0.01 2.16 1.60", "S -1.88 -1.08 1.60", "S 0.01 2.19 -1.64", "S 1.90 -1.09 -1.64", "S -1.90 -1.10 -1.65", "Mo 3.31 -0.03 -0.01", "Mo 1.63 2.88 -0.01", "Mo -1.58 2.91 -0.01", "Mo 1.73 -2.82 -0.01", "Mo -3.31 -0.07 -0.01", "Mo -1.72 -2.84 -0.01"], "next_states_found": [{"higher_by_eV": {"HSE06": 0.07}, "net_spin_μB": 2, "structure": "One La lies on a site of Mo, with 6 S at 2.71 (×4) and 2.73 (×2) Å and 6 Mo at 3.31 Å."}]}, {"charge": -2, "method": "HSE06", "net_spin_μB": 1, "structure": "One La lies on a site of Mo, with 6 S at 2.71 Å and 6 Mo at 3.30 Å.", "largest_moments_μB": ["Mo 0.14", "Mo 0.13", "Mo 0.12", "Mo 0.11", "La 0.10", "Mo 0.07", "Mo 0.07"], "Bader_charges_e": ["La +1.60"], "one_electron_levels_in_the_gap_eV": {"HSE06": ["0.38 (×2): up, filled, 68% on Mo, 27% on S", "0.71: up, filled, 48% on Mo, 43% on S, 8% on La", "0.63 (×2): down, filled, 67% on Mo, 27% on S, 6% on La", "1.29: down, empty, 49% on Mo, 43% on S, 8% on La"], "r²SCAN+rVV10 with spin–orbit coupling": ["0.01: filled", "0.34: filled", "0.39: filled", "0.52: filled", "0.56: filled", "0.68: filled", "0.93: empty"]}, "charge_correction_eV": 3.06, "nearest_atoms": ["La 0.00 0.00 0.00", "S 1.87 -1.08 1.63", "S 1.87 -1.08 -1.63", "S -0.01 2.17 1.63", "S -1.88 -1.08 1.63", "S -0.01 2.17 -1.63", "S -1.88 -1.08 -1.63", "Mo 1.69 -2.83 0.00", "Mo 3.30 -0.05 0.00", "Mo -1.61 2.89 0.00", "Mo 1.60 2.89 0.00", "Mo -1.70 -2.83 0.00", "Mo -3.31 -0.06 0.00"]}], "run_times": ["r²SCAN+rVV10 single point in our DFT code (48 atoms): 16 s on 4 vCPUs (AMD EPYC).", "r²SCAN+rVV10 rough relaxations of the search, up to eight in turn, in our DFT code, 18 runs (48 atoms): 72 to 2,939 s each on 4 vCPUs (AMD EPYC, Intel Xeon).", "relaxations with a learned potential, and not DFT (48 atoms): 8 s on one shared H100.", "relaxations with the learned potential PET-MAD, and not DFT (48 atoms): 96 s on 16 vCPUs (AMD EPYC).", "r²SCAN+rVV10 single point in our DFT code, 7 runs (108 atoms): 25 to 344 s each on 16 vCPUs (AMD EPYC, Intel Xeon).", "r²SCAN+rVV10 relaxation in our DFT code, 9 runs (108 atoms): 43 to 564 s each on 16 vCPUs (AMD EPYC, AMD EPYC 9755, Intel Xeon).", "HSE06 single point in our DFT code (108 atoms): 13 s on one H200.", "HSE06 relaxation in our DFT code, 15 runs (108 atoms): 14 to 54 s each on one H100.", "HSE06 search for a lower electronic state in our DFT code, 5 runs (108 atoms): 29 to 44 s each on one H100.", "r²SCAN+rVV10 search for a lower electronic state in our DFT code, 6 runs (108 atoms): 154 to 916 s each on 16 vCPUs (AMD EPYC, Intel Xeon).", "screened hybrid single point in our DFT code (108 atoms): 22 s on one H200.", "screened hybrid single point with a search for a lower electronic state in our DFT code, 5 runs (108 atoms): 72 to 106 s each on one H100.", "rev-vdW-DF2 single point in our DFT code (108 atoms): 21 s on 16 vCPUs (AMD EPYC).", "rev-vdW-DF2 relaxation with a search for a lower electronic state in our DFT code, 5 runs (108 atoms): 206 to 425 s each on 16 vCPUs (AMD EPYC, Intel Xeon).", "r²SCAN+rVV10 spin–orbit single point in our DFT code (108 atoms): 10 s on one H200.", "r²SCAN+rVV10 spin–orbit single point with a search for a lower electronic state in our DFT code, 5 runs (108 atoms): 31 to 62 s each on one H100.", "r²SCAN+rVV10 single point in our DFT code (243 atoms): 14 s on one H200.", "r²SCAN+rVV10 relaxation in our DFT code, 5 runs (243 atoms): 22 to 67 s each on one H100."]}